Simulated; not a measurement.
{"material": "BeCu on GaN(000-1)", "family": "contacts to nitride semiconductors", "design": {"semiconductor": "GaN", "face": "(000-1)", "contact": "BeCu"}, "name": "BeCu on GaN(000-1)", "semiconductor": "GaN", "semiconductor_face": "(000-1)", "contact": "BeCu", "contact_structure": "relaxed from COD 9008807", "contact_space_group": "Pm-3m", "spin": "none, so any magnetic order is left out", "terminating_element": null, "segregated_element": null, "method": "Periodic cells of alternating semiconductor and contact, each with two interfaces and its own orientation of the contact, which takes the strain. The learned potential PET-MAD chose each cell's endings and arrangement. Our DFT code then relaxed all but the semiconductor's middle in r²SCAN (PAW, 480 eV). A barrier joins r²SCAN's Fermi level to the bulk's HSE06 band edges through the electrostatic potential in that middle, with spin–orbit coupling in the valence edge. It is the named face's, and the interface energy is the mean of that face's and the opposite one's. The interface energy is against the bulk semiconductor and the strained contact, whose strain energy is the learned potential's, at the chemical potentials given, which are in the middle of any range that is left free, and against the pure element for any added atoms. That with no reservoir has each cell at the potentials that favour it least, of those that the two crystals allow. A relaxation has settled once its forces are under 0.12 eV/Å and the next step promises under 0.03 eV, or once they are under 0.35 eV/Å and two steps have gained under 0.03 eV.", "check_against_measurements": {"summary": "This method failed its comparison with measurements on such contacts. Against published electron barriers of 13 contacts on GaN and AlN, it was 1.16 eV off (root mean square), though studies of n-type and p-type layers differ by more than that among themselves. Within one study, the difference between two contacts was 1.00 eV off, which is worse than the 0.42 eV of predicting none. AlGaN₂, BN, most compounds and interface energies are unchecked. That comparison came before the search was made to favour stoichiometric faces, and a rerun of most of its cases was still worse than predicting none. The calculated gaps of GaN and AlN are 3.15 and 5.61 eV, against a measured 3.43 (Liu et al., MRS Proceedings) and 6.02 (Physical Review B 82, 075208, 2010). So these values are this method's, and aren't known to be a real contact's.", "properties": {}}, "notes": ["on this polar face the barrier is rough, as the potential's slope in the semiconductor's middle is followed in a straight line to the face", "every interface is clean and at 0 K; the search lets the outer 3 to 4 Å of each crystal mix, which for a reactive metal can take up most or all of the contact, as that may be only 11 Å thick", "the search is short and can miss the lowest arrangement, and the barriers have no image lowering or band bending", "the k-mesh is shifted to leave out the zone's centre, so states at a band's very edge aren't sampled; a negative barrier means that the Fermi level lies in the band, and its size is rough", "VASP supplied the band edges' small steps from the k-mesh to the true extrema, and the spin–orbit shift", "in choosing the cells, any more or less N than a stoichiometric face has was priced at whichever end of the semiconductor's range of chemical potentials favours it least", "the search could add or remove outer atoms, so the element that meets the contact needn't be the one that usually ends this face"], "caution": "Some of these results are doubtful; see the notes after them.", "electron_barrier_eV": 1.15, "hole_barrier_eV": 2.0, "hse06_band_gap_eV": 3.15, "interface_energy_J_per_m2": 0.25, "interface_energy_with_no_reservoir_J_per_m2": 1.02, "values_are": "means over the cells", "cells_without_a_result": 0, "barrier_standard_error_eV": 0.19, "barrier_standard_error_is": "from the 0.27 eV by which such a contact's cells usually scatter", "chemical_potentials_against_the_elements_eV": {"Ga": -0.65, "N": -0.65, "Be": -0.11, "Cu": -0.11}, "cells": [{"contact_face": "(100)", "contact_strains_percent": [3.3, -0.6], "area_angstrom2": 44.0, "formula": "Be35Cu30Ga40N45", "electron_barrier_eV": 1.18, "hole_barrier_eV": 1.97, "interface_energy_J_per_m2": 0.35, "rough_electron_barrier_at_the_opposite_face_eV": 0.64, "k_mesh": [6, 4, 1], "largest_force_eV_per_angstrom": 0.08, "relaxation_settled": true, "thickest_mixed_layer_angstrom": 0.0, "contact_atoms": 65, "contact_atoms_over_3.6_angstrom_from_the_semiconductors": 42, "structure_from_the_learned_potential": {"lattice_angstrom": [[4.783, 2.761, 0.0], [-6.377, 5.523, 0.0], [3.014, -2.41, 36.468]], "species": ["Be", "Be", "Be", "Be", "Be", "Be", "Cu", "Cu", "Cu", "Cu", "Cu", "Cu", "Be", "Be", "Be", "N", "Be", "N", "Be", "N", "N", "N", "Be", "N", "Ga", "Ga", "Ga", "Ga", "N", "N", "N", "N", "Ga", "Ga", "Ga", "Ga", "Ga", "Ga", "N", "N", "N", "N", "N", "Ga", "Ga", "Ga", "Ga", "Ga", "N", "N", "N", "N", "N", "Ga", "Ga", "Ga", "Ga", "Ga", "N", "N", "N", "N", "N", "Ga", "Ga", "Ga", "Ga", "Ga", "N", "N", "N", "N", "N", "Ga", "Ga", "Ga", "Ga", "Ga", "N", "N", "N", "N", "N", "Ga", "Ga", "Ga", "Ga", "Ga", "N", "N", "N", "N", "N", "Ga", "Ga", "Ga", "Ga", "Ga", "N", "N", "N", "N", "N", "Be", "Be", "Be", "Be", "Be", "Cu", "Cu", "Cu", "Cu", "Cu", "Cu", "Be", "Be", "Be", "Be", "Be", "Be", "Cu", "Cu", "Cu", "Cu", "Cu", "Cu", "Be", "Be", "Be", "Be", "Be", "Be", "Cu", "Cu", "Cu", "Cu", "Cu", "Cu", "Be", "Be", "Be", "Be", "Be", "Be", "Cu", "Cu", "Cu", "Cu", "Cu", "Cu"], "cartesian_positions_angstrom": [[0.86, 4.934, -13.569], [-1.613, 3.528, -13.553], [2.083, 2.599, -13.533], [-5.202, 4.573, -13.524], [-0.165, 1.277, -13.487], [-2.992, 5.804, -13.511], [-1.057, 5.472, -12.378], [0.204, 3.21, -12.215], [2.709, 4.348, -12.236], [-3.407, 3.924, -12.21], [-2.353, 7.662, -12.266], [-4.696, 6.38, -12.11], [-2.579, 5.366, -10.548], [-4.933, 4.721, -10.383], [-0.145, 1.448, -10.458], [-1.257, 6.218, -10.098], [-1.793, 2.913, -10.282], [-0.0, 3.468, -10.078], [1.705, 2.833, -10.349], [-3.253, 3.849, -10.057], [3.022, 3.938, -10.09], [1.401, 0.94, -10.057], [0.093, 5.19, -10.336], [0.01, 5.498, -7.467], [-3.202, 3.704, -8.039], [1.585, 0.918, -8.096], [-1.575, 6.423, -8.116], [3.175, 3.692, -8.099], [-0.016, -0.017, -7.501], [1.605, 2.75, -7.466], [-3.186, 5.545, -7.478], [-1.605, 2.768, -7.46], [0.008, 3.646, -8.058], [-3.187, 5.533, -5.498], [-1.595, 2.76, -5.485], [0.003, 5.516, -5.49], [-0.002, -0.006, -5.515], [1.6, 2.757, -5.493], [-4.789, 6.439, -4.886], [-3.188, 3.687, -4.885], [-1.59, 6.441, -4.884], [3.193, 3.678, -4.883], [0.004, 3.676, -4.881], [-4.783, 6.443, -2.917], [-3.188, 3.682, -2.917], [-1.594, 6.443, -2.917], [3.188, 3.682, -2.917], [0.0, 3.682, -2.917], [-3.188, 5.522, -2.277], [-1.594, 2.761, -2.277], [0.0, 5.522, -2.277], [0.0, 0.0, -2.277], [1.594, 2.761, -2.277], [-3.188, 5.522, -0.32], [-1.594, 2.761, -0.32], [0.0, 5.522, -0.32], [0.0, 0.0, -0.32], [1.594, 2.761, -0.32], [-4.783, 6.443, 0.32], [-3.188, 3.682, 0.32], [-1.594, 6.443, 0.32], [3.188, 3.682, 0.32], [0.0, 3.682, 0.32], [-4.783, 6.443, 2.277], [-3.188, 3.682, 2.277], [-1.594, 6.443, 2.277], [3.188, 3.682, 2.277], [0.0, 3.682, 2.277], [-3.188, 5.522, 2.917], [-1.594, 2.761, 2.917], [0.0, 5.522, 2.917], [0.0, 0.0, 2.917], [1.594, 2.761, 2.917], [-3.187, 5.525, 4.864], [-1.594, 2.763, 4.864], [0.001, 5.526, 4.864], [-0.001, 0.003, 4.864], [1.597, 2.765, 4.868], [-4.783, 6.443, 5.506], [-3.188, 3.685, 5.51], [-1.594, 6.445, 5.51], [3.191, 3.686, 5.517], [-0.002, 3.684, 5.506], [-4.786, 6.441, 7.449], [-0.007, 3.685, 7.449], [-1.591, 6.446, 7.455], [-3.187, 3.689, 7.455], [3.195, 3.69, 7.468], [1.589, 2.762, 8.074], [-3.189, 5.533, 8.102], [0.005, 5.523, 8.101], [-1.59, 8.278, 8.118], [-1.601, 2.774, 8.118], [1.586, 2.762, 10.003], [-3.19, 5.557, 10.043], [0.025, 5.512, 10.042], [-1.576, 8.259, 10.072], [-1.612, 2.797, 10.073], [3.182, 3.683, 10.616], [1.587, 0.943, 10.686], [0.011, 3.672, 10.685], [-1.572, 6.407, 10.715], [-3.213, 3.727, 10.714], [3.176, 3.674, 12.182], [-1.384, 6.036, 12.282], [1.464, 1.132, 12.288], [-3.448, 4.071, 12.283], [0.112, 3.481, 12.288], [-1.686, 3.956, 13.737], [-5.394, 4.859, 13.737], [-3.132, 6.156, 13.74], [0.57, 5.268, 13.742], [-0.336, 1.655, 13.781], [1.899, 2.946, 13.784], [3.844, 2.512, 14.993], [-2.286, 2.085, 14.996], [-1.239, 5.787, 15.033], [-3.584, 4.332, 15.035], [0.109, 3.458, 15.123], [1.449, 1.138, 15.122], [0.64, 5.297, 16.364], [-5.461, 4.821, 16.365], [-0.44, 1.593, 16.363], [-1.75, 3.917, 16.365], [-3.07, 6.203, 16.366], [1.999, 3.002, 16.364], [0.12, 3.442, 17.677], [-1.215, 5.752, 17.688], [3.843, 2.514, 17.689], [-2.284, 2.078, 17.686], [-3.604, 4.367, 17.687], [1.441, 1.15, 17.68], [0.642, 5.287, 18.988], [-5.457, 4.824, 18.991], [-0.419, 1.602, 18.975], [-1.742, 3.915, 18.979], [-3.079, 6.21, 18.989], [1.978, 2.991, 18.986], [0.107, 3.447, 20.298], [-1.217, 5.751, 20.311], [3.848, 2.518, 20.312], [-2.274, 2.083, 20.298], [-3.595, 4.36, 20.306], [1.435, 1.141, 20.305], [0.657, 5.28, 21.636], [-5.433, 4.792, 21.63], [-0.417, 1.599, 21.588], [-1.744, 3.923, 21.602], [-3.1, 6.216, 21.618], [1.962, 3.013, 21.597]]}, "structure_relaxed_in_r2scan": {"lattice_angstrom": [[4.783, 2.761, 0.0], [-6.377, 5.523, 0.0], [3.01, -2.361, 36.533]], "species": ["Be", "Be", "Be", "Be", "Be", "Be", "Cu", "Cu", "Cu", "Cu", "Cu", "Cu", "Be", "Be", "Be", "N", "Be", "N", "Be", "N", "N", "N", "Be", "N", "Ga", "Ga", "Ga", "Ga", "N", "N", "N", "N", "Ga", "Ga", "Ga", "Ga", "Ga", "Ga", "N", "N", "N", "N", "N", "Ga", "Ga", "Ga", "Ga", "Ga", "N", "N", "N", "N", "N", "Ga", "Ga", "Ga", "Ga", "Ga", "N", "N", "N", "N", "N", "Ga", "Ga", "Ga", "Ga", "Ga", "N", "N", "N", "N", "N", "Ga", "Ga", "Ga", "Ga", "Ga", "N", "N", "N", "N", "N", "Ga", "Ga", "Ga", "Ga", "Ga", "N", "N", "N", "N", "N", "Ga", "Ga", "Ga", "Ga", "Ga", "N", "N", "N", "N", "N", "Be", "Be", "Be", "Be", "Be", "Cu", "Cu", "Cu", "Cu", "Cu", "Cu", "Be", "Be", "Be", "Be", "Be", "Be", "Cu", "Cu", "Cu", "Cu", "Cu", "Cu", "Be", "Be", "Be", "Be", "Be", "Be", "Cu", "Cu", "Cu", "Cu", "Cu", "Cu", "Be", "Be", "Be", "Be", "Be", "Be", "Cu", "Cu", "Cu", "Cu", "Cu", "Cu"], "cartesian_positions_angstrom": [[0.892, 4.876, -13.602], [-1.62, 3.452, -13.596], [2.065, 2.561, -13.581], [-5.169, 4.545, -13.57], [-0.151, 1.235, -13.505], [-3.003, 5.733, -13.549], [-1.028, 5.412, -12.504], [0.177, 3.164, -12.212], [2.73, 4.284, -12.252], [-3.404, 3.864, -12.215], [-2.338, 7.59, -12.382], [-4.683, 6.356, -12.12], [-2.496, 5.375, -10.601], [-4.884, 4.728, -10.373], [-0.232, 1.069, -10.606], [-1.248, 6.274, -10.049], [-1.71, 2.914, -10.283], [-0.011, 3.577, -10.063], [1.583, 2.849, -10.314], [-3.2, 3.899, -10.063], [2.986, 3.918, -10.07], [1.333, 0.935, -10.058], [0.043, 5.223, -10.378], [0.022, 5.52, -7.445], [-3.197, 3.724, -8.077], [1.571, 0.931, -8.119], [-1.572, 6.438, -8.121], [3.17, 3.711, -8.116], [-0.024, 0.002, -7.48], [1.597, 2.763, -7.46], [-3.194, 5.562, -7.471], [-1.605, 2.788, -7.45], [0.004, 3.674, -8.087], [-3.19, 5.541, -5.511], [-1.597, 2.772, -5.498], [0.006, 5.526, -5.498], [-0.007, 0.004, -5.521], [1.596, 2.764, -5.505], [-4.79, 6.446, -4.874], [-3.188, 3.698, -4.869], [-1.592, 6.45, -4.872], [3.187, 3.689, -4.871], [0.002, 3.685, -4.867], [-4.783, 6.443, -2.917], [-3.188, 3.682, -2.917], [-1.594, 6.443, -2.917], [3.188, 3.682, -2.917], [0.0, 3.682, -2.917], [-3.188, 5.522, -2.277], [-1.594, 2.761, -2.277], [0.0, 5.522, -2.277], [0.0, 0.0, -2.277], [1.594, 2.761, -2.277], [-3.188, 5.522, -0.32], [-1.594, 2.761, -0.32], [0.0, 5.522, -0.32], [0.0, 0.0, -0.32], [1.594, 2.761, -0.32], [-4.783, 6.443, 0.32], [-3.188, 3.682, 0.32], [-1.594, 6.443, 0.32], [3.188, 3.682, 0.32], [0.0, 3.682, 0.32], [-4.783, 6.443, 2.277], [-3.188, 3.682, 2.277], [-1.594, 6.443, 2.277], [3.188, 3.682, 2.277], [0.0, 3.682, 2.277], [-3.188, 5.522, 2.917], [-1.594, 2.761, 2.917], [0.0, 5.522, 2.917], [0.0, 0.0, 2.917], [1.594, 2.761, 2.917], [-3.188, 5.524, 4.873], [-1.596, 2.762, 4.874], [-0.001, 5.525, 4.873], [-0.002, 0.002, 4.874], [1.595, 2.764, 4.878], [-4.784, 6.442, 5.502], [-3.189, 3.684, 5.506], [-1.594, 6.445, 5.506], [3.191, 3.686, 5.513], [-0.004, 3.684, 5.502], [-4.787, 6.44, 7.458], [-0.009, 3.686, 7.459], [-1.591, 6.446, 7.464], [-3.188, 3.689, 7.465], [3.194, 3.69, 7.478], [1.589, 2.763, 8.062], [-3.189, 5.533, 8.095], [0.005, 5.524, 8.096], [-1.591, 8.278, 8.109], [-1.602, 2.775, 8.112], [1.587, 2.763, 10.005], [-3.187, 5.56, 10.053], [0.028, 5.514, 10.054], [-1.573, 8.262, 10.081], [-1.609, 2.801, 10.085], [3.184, 3.686, 10.615], [1.59, 0.948, 10.681], [0.017, 3.674, 10.685], [-1.568, 6.409, 10.722], [-3.212, 3.732, 10.726], [3.156, 3.667, 12.184], [-1.391, 6.048, 12.299], [1.477, 1.135, 12.289], [-3.454, 4.078, 12.301], [0.127, 3.474, 12.29], [-1.678, 3.954, 13.735], [-5.382, 4.864, 13.737], [-3.14, 6.148, 13.743], [0.565, 5.258, 13.74], [-0.34, 1.653, 13.754], [1.898, 2.935, 13.762], [3.852, 2.506, 14.971], [-2.291, 2.083, 14.975], [-1.248, 5.807, 15.013], [-3.57, 4.304, 15.024], [0.115, 3.45, 15.097], [1.44, 1.14, 15.101], [0.632, 5.288, 16.35], [-5.448, 4.817, 16.347], [-0.441, 1.588, 16.331], [-1.741, 3.917, 16.345], [-3.079, 6.2, 16.344], [2.0, 3.0, 16.336], [0.119, 3.43, 17.675], [-1.219, 5.754, 17.691], [3.844, 2.514, 17.683], [-2.278, 2.076, 17.681], [-3.598, 4.358, 17.688], [1.435, 1.151, 17.682], [0.643, 5.279, 18.984], [-5.451, 4.814, 18.973], [-0.417, 1.593, 18.967], [-1.74, 3.916, 18.965], [-3.084, 6.209, 18.97], [1.978, 2.992, 18.984], [0.093, 3.433, 20.289], [-1.23, 5.75, 20.307], [3.858, 2.51, 20.308], [-2.257, 2.09, 20.288], [-3.59, 4.366, 20.303], [1.434, 1.128, 20.296], [0.66, 5.269, 21.622], [-5.428, 4.785, 21.632], [-0.413, 1.591, 21.597], [-1.742, 3.926, 21.604], [-3.107, 6.218, 21.628], [1.967, 3.005, 21.572]]}}, {"contact_face": "(100)", "contact_strains_percent": [4.4, 3.3], "area_angstrom2": 61.6, "formula": "Be51Cu40Ga55N63", "electron_barrier_eV": 1.12, "hole_barrier_eV": 2.03, "interface_energy_J_per_m2": 0.15, "rough_electron_barrier_at_the_opposite_face_eV": 0.58, "k_mesh": [6, 2, 1], "largest_force_eV_per_angstrom": 0.088, "relaxation_settled": true, "thickest_mixed_layer_angstrom": 1.1, "contact_atoms": 91, "contact_atoms_over_3.6_angstrom_from_the_semiconductors": 56, "structure_from_the_learned_potential": {"lattice_angstrom": [[4.783, 2.761, 0.0], [-7.971, 8.284, 0.0], [0.304, 2.574, 36.301]], "species": ["Be", "Be", "Be", "Be", "Be", "Be", "Be", "Be", "Cu", "Cu", "Cu", "Cu", "Cu", "Cu", "Cu", "Cu", "Be", "Be", "Be", "Be", "N", "N", "Be", "Be", "N", "N", "Be", "N", "N", "N", "Be", "Be", "Be", "Ga", "N", "N", "Ga", "Ga", "Ga", "N", "Ga", "N", "N", "N", "N", "Ga", "Ga", "Ga", "Ga", "Ga", "Ga", "Ga", "Ga", "Ga", "N", "N", "N", "N", "N", "N", "N", "Ga", "Ga", "Ga", "Ga", "Ga", "Ga", "Ga", "N", "N", "N", "N", "N", "N", "N", "Ga", "Ga", "Ga", "Ga", "Ga", "Ga", "Ga", "N", "N", "N", "N", "N", "N", "N", "Ga", "Ga", "Ga", "Ga", "Ga", "Ga", "Ga", "N", "N", "N", "N", "N", "N", "N", "Ga", "Ga", "Ga", "Ga", "Ga", "Ga", "Ga", "N", "N", "N", "N", "N", "N", "N", "Ga", "Ga", "Ga", "Ga", "Ga", "Ga", "Ga", "N", "N", "N", "N", "N", "N", "N", "Be", "Ga", "Ga", "Ga", "Ga", "Ga", "Ga", "N", "N", "N", "N", "N", "N", "N", "Be", "Be", "Be", "Be", "Be", "Be", "Be", "Be", "Cu", "Cu", "Cu", "Cu", "Cu", "Cu", "Cu", "Cu", "Be", "Be", "Be", "Be", "Be", "Be", "Be", "Be", "Cu", "Cu", "Cu", "Cu", "Cu", "Cu", "Cu", "Cu", "Be", "Be", "Be", "Be", "Be", "Be", "Be", "Be", "Cu", "Cu", "Cu", "Cu", "Cu", "Cu", "Cu", "Cu", "Be", "Be", "Be", "Be", "Be", "Be", "Be", "Be", "Cu", "Cu", "Cu", "Cu", "Cu", "Cu", "Cu", "Cu"], "cartesian_positions_angstrom": [[-3.59, 6.974, -13.754], [-1.45, 8.199, -13.672], [-7.491, 7.864, -13.711], [-4.976, 9.32, -13.708], [1.427, 3.173, -13.626], [0.212, 5.866, -13.373], [-0.573, 1.975, -13.605], [-2.392, 4.383, -13.588], [-1.967, 6.239, -12.293], [-4.394, 5.22, -12.496], [2.263, 4.94, -12.615], [-3.202, 8.826, -12.347], [-5.532, 7.407, -12.637], [3.472, 2.832, -12.32], [1.181, 1.259, -12.271], [-0.496, 3.921, -12.251], [-2.848, 3.905, -11.505], [-0.462, 6.564, -10.624], [-3.067, 7.556, -10.261], [-0.755, 2.189, -10.706], [1.106, 6.522, -10.053], [-1.94, 6.41, -10.004], [-7.842, 8.195, -10.311], [1.838, 2.6, -10.321], [-4.634, 6.763, -9.995], [-2.976, 9.207, -10.08], [-4.952, 8.464, -10.503], [3.392, 3.488, -10.126], [1.613, 0.904, -10.088], [0.327, 3.454, -10.152], [-1.354, 9.187, -10.649], [1.034, 4.847, -10.634], [-3.41, 5.522, -10.234], [-1.621, 6.414, -8.045], [-1.57, 8.273, -7.45], [-0.037, 5.479, -7.486], [3.218, 3.665, -8.129], [1.613, 0.938, -8.076], [-0.002, 3.662, -8.188], [-3.219, 5.502, -7.449], [-3.151, 9.212, -8.036], [-1.609, 2.76, -7.561], [-3.161, 11.052, -7.456], [-4.764, 8.323, -7.436], [1.603, 2.78, -7.488], [-3.244, 3.661, -8.094], [-4.788, 6.486, -8.012], [-4.781, 8.299, -5.471], [-3.195, 5.504, -5.483], [-1.584, 8.277, -5.477], [-1.596, 2.762, -5.544], [-0.004, 5.502, -5.509], [0.007, 0.003, -5.48], [1.596, 2.772, -5.517], [-6.38, 9.22, -4.881], [-4.778, 6.446, -4.879], [-3.179, 9.202, -4.873], [-3.19, 3.663, -4.89], [-1.598, 6.43, -4.882], [3.188, 3.69, -4.898], [-0.007, 3.667, -4.893], [-6.377, 9.204, -2.917], [-4.783, 6.443, -2.917], [-3.188, 9.204, -2.917], [-3.188, 3.682, -2.917], [-1.594, 6.443, -2.917], [3.188, 3.682, -2.917], [0.0, 3.682, -2.917], [-4.783, 8.284, -2.277], [-3.188, 5.522, -2.277], [-1.594, 8.284, -2.277], [-1.594, 2.761, -2.277], [0.0, 5.522, -2.277], [0.0, 0.0, -2.277], [1.594, 2.761, -2.277], [-4.783, 8.284, -0.32], [-3.188, 5.522, -0.32], [-1.594, 8.284, -0.32], [-1.594, 2.761, -0.32], [0.0, 5.522, -0.32], [0.0, 0.0, -0.32], [1.594, 2.761, -0.32], [-6.377, 9.204, 0.32], [-4.783, 6.443, 0.32], [-3.188, 9.204, 0.32], [-3.188, 3.682, 0.32], [-1.594, 6.443, 0.32], [3.188, 3.682, 0.32], [0.0, 3.682, 0.32], [-6.377, 9.204, 2.277], [-4.783, 6.443, 2.277], [-3.188, 9.204, 2.277], [-3.188, 3.682, 2.277], [-1.594, 6.443, 2.277], [3.188, 3.682, 2.277], [0.0, 3.682, 2.277], [-4.783, 8.284, 2.917], [-3.188, 5.522, 2.917], [-1.594, 8.284, 2.917], [-1.594, 2.761, 2.917], [0.0, 5.522, 2.917], [0.0, 0.0, 2.917], [1.594, 2.761, 2.917], [-4.786, 8.284, 4.862], [-3.188, 5.524, 4.866], [-1.596, 8.29, 4.864], [-1.588, 2.77, 4.866], [0.002, 5.523, 4.872], [-0.002, 0.003, 4.866], [1.594, 2.763, 4.867], [-6.378, 9.202, 5.511], [-4.783, 6.443, 5.512], [-3.196, 9.204, 5.51], [-3.185, 3.683, 5.518], [-1.596, 6.45, 5.511], [3.186, 3.691, 5.505], [0.005, 3.683, 5.53], [3.17, 3.695, 7.442], [-1.603, 6.459, 7.448], [-4.789, 6.448, 7.452], [-3.211, 9.206, 7.45], [-3.174, 3.685, 7.461], [-6.38, 9.202, 7.454], [0.031, 3.676, 7.484], [4.754, 2.771, 8.072], [-0.004, 5.538, 8.093], [-3.192, 5.523, 8.094], [-1.609, 8.305, 8.094], [1.617, 2.749, 8.126], [-1.57, 2.769, 8.128], [-4.788, 8.272, 8.121], [1.873, 2.504, 9.716], [4.732, 2.807, 9.994], [-0.072, 5.636, 10.01], [-3.192, 5.524, 10.029], [-1.639, 8.368, 10.037], [-1.559, 2.788, 10.061], [-4.803, 8.274, 10.083], [1.542, 1.051, 10.49], [2.935, 3.615, 10.641], [-1.666, 6.54, 10.654], [-3.194, 3.657, 10.674], [-3.241, 9.281, 10.678], [-4.786, 6.42, 10.726], [-0.122, 3.867, 10.853], [1.414, 3.908, 11.374], [1.45, 1.117, 12.055], [-1.825, 6.754, 12.258], [-3.101, 3.461, 12.303], [-3.34, 9.465, 12.289], [-4.567, 5.972, 12.282], [3.288, 3.431, 12.319], [-0.541, 4.39, 12.395], [1.424, 4.138, 13.623], [-2.469, 5.128, 13.67], [-0.093, 6.558, 13.679], [-3.78, 7.585, 13.7], [-1.109, 2.605, 13.684], [-1.535, 8.816, 13.706], [0.3, 0.256, 13.705], [2.792, 1.61, 13.726], [-0.549, 4.574, 14.857], [-4.342, 5.681, 14.913], [-5.752, 7.971, 14.922], [0.849, 2.213, 14.902], [-2.967, 3.243, 14.93], [-1.987, 6.972, 14.986], [-3.32, 9.446, 15.02], [3.218, 3.507, 14.989], [-0.075, 6.506, 16.224], [-1.434, 8.852, 16.257], [0.348, 0.317, 16.229], [-1.069, 2.7, 16.222], [-2.44, 5.085, 16.232], [-3.862, 7.544, 16.263], [2.718, 1.611, 16.245], [1.329, 4.101, 16.186], [-0.539, 4.609, 17.501], [-1.979, 6.968, 17.536], [-3.311, 9.436, 17.527], [3.214, 3.559, 17.499], [-2.983, 3.209, 17.516], [-4.303, 5.623, 17.527], [-5.767, 7.995, 17.529], [0.825, 2.21, 17.504], [-0.08, 6.506, 18.816], [-1.426, 8.846, 18.808], [0.326, 0.301, 18.756], [-1.084, 2.735, 18.786], [-2.427, 5.071, 18.806], [-3.858, 7.538, 18.805], [2.731, 1.64, 18.759], [1.338, 4.075, 18.759], [-0.486, 4.634, 20.113], [-1.989, 6.978, 20.116], [-3.286, 9.427, 20.063], [3.249, 3.596, 20.034], [-3.02, 3.169, 20.102], [-4.305, 5.624, 20.092], [-5.788, 7.991, 20.054], [0.793, 2.187, 20.033], [-0.088, 6.555, 21.466], [-1.399, 8.84, 21.406], [0.325, 0.322, 21.281], [-1.099, 2.784, 21.388], [-2.435, 5.052, 21.318], [-3.912, 7.551, 21.337], [2.734, 1.645, 21.241], [1.404, 3.97, 21.321]]}, "structure_relaxed_in_r2scan": {"lattice_angstrom": [[4.783, 2.761, 0.0], [-7.971, 8.284, 0.0], [0.31, 2.647, 36.326]], "species": ["Be", "Be", "Be", "Be", "Be", "Be", "Be", "Be", "Cu", "Cu", "Cu", "Cu", "Cu", "Cu", "Cu", "Cu", "Be", "Be", "Be", "Be", "N", "N", "Be", "Be", "N", "N", "Be", "N", "N", "N", "Be", "Be", "Be", "Ga", "N", "N", "Ga", "Ga", "Ga", "N", "Ga", "N", "N", "N", "N", "Ga", "Ga", "Ga", "Ga", "Ga", "Ga", "Ga", "Ga", "Ga", "N", "N", "N", "N", "N", "N", "N", "Ga", "Ga", "Ga", "Ga", "Ga", "Ga", "Ga", "N", "N", "N", "N", "N", "N", "N", "Ga", "Ga", "Ga", "Ga", "Ga", "Ga", "Ga", "N", "N", "N", "N", "N", "N", "N", "Ga", "Ga", "Ga", "Ga", "Ga", "Ga", "Ga", "N", "N", "N", "N", "N", "N", "N", "Ga", "Ga", "Ga", "Ga", "Ga", "Ga", "Ga", "N", "N", "N", "N", "N", "N", "N", "Ga", "Ga", "Ga", "Ga", "Ga", "Ga", "Ga", "N", "N", "N", "N", "N", "N", "N", "Be", "Ga", "Ga", "Ga", "Ga", "Ga", "Ga", "N", "N", "N", "N", "N", "N", "N", "Be", "Be", "Be", "Be", "Be", "Be", "Be", "Be", "Cu", "Cu", "Cu", "Cu", "Cu", "Cu", "Cu", "Cu", "Be", "Be", "Be", "Be", "Be", "Be", "Be", "Be", "Cu", "Cu", "Cu", "Cu", "Cu", "Cu", "Cu", "Cu", "Be", "Be", "Be", "Be", "Be", "Be", "Be", "Be", "Cu", "Cu", "Cu", "Cu", "Cu", "Cu", "Cu", "Cu", "Be", "Be", "Be", "Be", "Be", "Be", "Be", "Be", "Cu", "Cu", "Cu", "Cu", "Cu", "Cu", "Cu", "Cu"], "cartesian_positions_angstrom": [[-3.569, 6.92, -13.762], [-1.484, 8.107, -13.641], [-7.51, 7.818, -13.766], [-4.972, 9.241, -13.736], [1.408, 3.157, -13.67], [0.204, 5.763, -13.439], [-0.594, 1.92, -13.659], [-2.405, 4.309, -13.639], [-1.953, 6.093, -12.326], [-4.386, 5.151, -12.541], [2.254, 4.92, -12.602], [-3.25, 8.85, -12.331], [-5.551, 7.325, -12.674], [3.454, 2.815, -12.364], [1.203, 1.192, -12.317], [-0.52, 3.841, -12.299], [-2.841, 3.892, -11.479], [-0.472, 6.622, -10.652], [-3.088, 7.61, -10.211], [-0.76, 2.168, -10.694], [1.092, 6.54, -10.032], [-1.948, 6.455, -10.005], [-7.836, 8.187, -10.291], [1.826, 2.62, -10.312], [-4.628, 6.801, -9.967], [-2.875, 9.236, -10.063], [-5.116, 8.374, -10.627], [3.392, 3.466, -10.099], [1.581, 0.932, -10.076], [0.312, 3.466, -10.131], [-1.299, 9.115, -10.684], [0.976, 4.873, -10.664], [-3.43, 5.57, -10.334], [-1.627, 6.42, -8.077], [-1.568, 8.279, -7.436], [-0.04, 5.486, -7.476], [3.222, 3.665, -8.14], [1.618, 0.946, -8.102], [0.003, 3.666, -8.197], [-3.222, 5.51, -7.432], [-3.138, 9.226, -8.068], [-1.616, 2.767, -7.548], [-3.152, 11.06, -7.445], [-4.755, 8.348, -7.424], [1.607, 2.782, -7.473], [-3.258, 3.678, -8.114], [-4.787, 6.507, -8.029], [-4.775, 8.31, -5.481], [-3.196, 5.515, -5.49], [-1.585, 8.282, -5.487], [-1.598, 2.764, -5.554], [-0.011, 5.505, -5.52], [0.01, 0.012, -5.496], [1.597, 2.773, -5.522], [-6.373, 9.221, -4.863], [-4.78, 6.457, -4.863], [-3.174, 9.216, -4.86], [-3.194, 3.667, -4.881], [-1.595, 6.438, -4.868], [3.191, 3.693, -4.881], [-0.009, 3.672, -4.88], [-6.377, 9.204, -2.917], [-4.783, 6.443, -2.917], [-3.188, 9.204, -2.917], [-3.188, 3.682, -2.917], [-1.594, 6.443, -2.917], [3.188, 3.682, -2.917], [0.0, 3.682, -2.917], [-4.783, 8.284, -2.277], [-3.188, 5.522, -2.277], [-1.594, 8.284, -2.277], [-1.594, 2.761, -2.277], [0.0, 5.522, -2.277], [0.0, 0.0, -2.277], [1.594, 2.761, -2.277], [-4.783, 8.284, -0.32], [-3.188, 5.522, -0.32], [-1.594, 8.284, -0.32], [-1.594, 2.761, -0.32], [0.0, 5.522, -0.32], [0.0, 0.0, -0.32], [1.594, 2.761, -0.32], [-6.377, 9.204, 0.32], [-4.783, 6.443, 0.32], [-3.188, 9.204, 0.32], [-3.188, 3.682, 0.32], [-1.594, 6.443, 0.32], [3.188, 3.682, 0.32], [0.0, 3.682, 0.32], [-6.377, 9.204, 2.277], [-4.783, 6.443, 2.277], [-3.188, 9.204, 2.277], [-3.188, 3.682, 2.277], [-1.594, 6.443, 2.277], [3.188, 3.682, 2.277], [0.0, 3.682, 2.277], [-4.783, 8.284, 2.917], [-3.188, 5.522, 2.917], [-1.594, 8.284, 2.917], [-1.594, 2.761, 2.917], [0.0, 5.522, 2.917], [0.0, 0.0, 2.917], [1.594, 2.761, 2.917], [-4.785, 8.284, 4.87], [-3.188, 5.523, 4.874], [-1.596, 8.288, 4.872], [-1.586, 2.769, 4.875], [0.004, 5.522, 4.88], [-0.002, 0.003, 4.874], [1.594, 2.763, 4.874], [-6.376, 9.204, 5.502], [-4.782, 6.444, 5.501], [-3.194, 9.205, 5.5], [-3.182, 3.682, 5.51], [-1.594, 6.447, 5.5], [3.186, 3.69, 5.494], [0.008, 3.684, 5.525], [3.176, 3.695, 7.446], [-1.603, 6.461, 7.454], [-4.786, 6.447, 7.459], [-3.21, 9.206, 7.457], [-3.174, 3.685, 7.467], [-6.378, 9.202, 7.461], [0.034, 3.679, 7.497], [4.76, 2.772, 8.058], [-0.005, 5.541, 8.084], [-3.188, 5.522, 8.085], [-1.606, 8.307, 8.08], [1.623, 2.749, 8.119], [-1.57, 2.768, 8.11], [-4.788, 8.272, 8.114], [1.884, 2.512, 9.726], [4.732, 2.818, 10.002], [-0.073, 5.64, 10.022], [-3.188, 5.522, 10.04], [-1.641, 8.372, 10.04], [-1.561, 2.78, 10.064], [-4.804, 8.279, 10.099], [1.541, 1.062, 10.501], [2.941, 3.613, 10.639], [-1.672, 6.55, 10.654], [-3.19, 3.653, 10.673], [-3.238, 9.29, 10.67], [-4.783, 6.416, 10.722], [-0.126, 3.87, 10.845], [1.415, 3.89, 11.393], [1.443, 1.146, 12.078], [-1.829, 6.772, 12.26], [-3.109, 3.464, 12.302], [-3.318, 9.455, 12.286], [-4.584, 5.984, 12.294], [3.284, 3.408, 12.32], [-0.53, 4.366, 12.395], [1.425, 4.124, 13.614], [-2.482, 5.129, 13.672], [-0.103, 6.586, 13.686], [-3.759, 7.575, 13.708], [-1.135, 2.618, 13.712], [-1.539, 8.797, 13.712], [0.3, 0.238, 13.694], [2.808, 1.58, 13.725], [-0.532, 4.586, 14.851], [-4.341, 5.693, 14.944], [-5.753, 7.953, 14.938], [0.853, 2.2, 14.877], [-3.003, 3.246, 14.939], [-1.984, 6.944, 15.023], [-3.312, 9.446, 15.026], [3.218, 3.492, 14.979], [-0.081, 6.504, 16.22], [-1.44, 8.835, 16.242], [0.339, 0.323, 16.213], [-1.075, 2.71, 16.216], [-2.431, 5.061, 16.231], [-3.853, 7.552, 16.256], [2.72, 1.606, 16.24], [1.338, 4.082, 16.168], [-0.51, 4.611, 17.507], [-1.99, 6.965, 17.539], [-3.294, 9.444, 17.532], [3.218, 3.557, 17.501], [-3.007, 3.187, 17.523], [-4.304, 5.636, 17.531], [-5.778, 7.972, 17.514], [0.818, 2.212, 17.507], [-0.087, 6.508, 18.802], [-1.428, 8.84, 18.8], [0.327, 0.314, 18.75], [-1.091, 2.736, 18.766], [-2.423, 5.055, 18.814], [-3.868, 7.55, 18.825], [2.729, 1.627, 18.767], [1.359, 4.057, 18.753], [-0.458, 4.621, 20.103], [-1.995, 6.995, 20.113], [-3.266, 9.44, 20.073], [3.26, 3.597, 20.047], [-3.043, 3.163, 20.102], [-4.311, 5.608, 20.082], [-5.806, 7.975, 20.044], [0.78, 2.207, 20.051], [-0.112, 6.558, 21.445], [-1.393, 8.845, 21.412], [0.341, 0.328, 21.288], [-1.116, 2.782, 21.373], [-2.425, 5.047, 21.337], [-3.927, 7.552, 21.352], [2.739, 1.622, 21.248], [1.425, 3.987, 21.334]]}}], "notes_on_the_results": {"notes": ["in cells 1 and 2 the two interfaces together hold much more N than the semiconductor's formula gives, as the search could add and remove atoms; a real contact with less N to draw on could have another barrier", "the search could add or remove atoms at the chemical potentials given, as if from a reservoir, and the interface energy includes what that gained; had the two crystals been their only source, with pure elements left over, the same cells would give 1.02 J/m², or less if those elements reacted in turn"]}, "run_times": ["structure search with the learned potential PET-MAD, 6 runs (109 to 209 atoms): 430 to 1,359 s each on 16 vCPUs (AMD EPYC, Intel Xeon).", "r²SCAN relaxation in our DFT code, 2 runs (150 to 209 atoms): 254 to 695 s each on 16 vCPUs (AMD EPYC).", "r²SCAN single point in our DFT code (150 atoms): 1,564 s on 16 vCPUs (Intel Xeon).", "r²SCAN single point in our DFT code (209 atoms): 227 s on 16 vCPUs (AMD EPYC)."]}